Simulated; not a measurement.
{"formula": "Tl2Ba2CaCu2O8", "space_group": "I4/mmm", "property": "relaxed structure and ground state", "method": {"name": "BEEF-vdW", "program": "VASP 6.6.1", "in_general": "The crystal is relaxed with density functional theory in VASP, a plane-wave PAW code, using BEEF-vdW, a nonlocal van der Waals functional that was trained on molecules, solids and surfaces, with spin. DFT starts from a learned potential's guess (PET-MAD or PET-OMat) where that lies near the starting structure, and from the starting structure too where the guess goes far. A few collinear magnetic orders are tried wherever a moment survives, and the relaxation keeps the starting symmetry unless such an order lowers it. All this is at 0 K, for perfectly ordered crystals, without zero-point energy, spin–orbit coupling or a Hubbard U. VASP gives the energies, forces and stresses, and our own optimiser moves the atoms and the cell, with the stress corrected for the finite cutoff."}, "values": {"volume_Å3_per_atom": 15.55, "density_g_per_cm3": 6.96, "formation_energy_eV_per_atom": -1.54, "band_gap_eV": 0.0, "magnetic_order": "none"}, "structure": {"cell": {"a": 3.915, "c": 30.445}, "sites": [["Tl", "4e", 0, 0, 0.288], ["Ba", "4e", 0, 0, 0.1165], ["Ca", "2a", 0, 0, 0], ["Cu", "4e", 0, 0, 0.4495], ["O", "4e", 0, 0, 0.2192], ["O", "4e", 0, 0, 0.3552], ["O", "8g", 0, 0.5, 0.0519]], "relaxed_in": "BEEF-vdW", "starting_structure": "a calculated one from the Materials Project", "before_relaxation": {"space_group": "I4/mmm", "cell": {"a": 3.889, "c": 30.404}, "sites": [["Tl", "4e", 0, 0, 0.2877], ["Ba", "4e", 0, 0, 0.1172], ["Ca", "2a", 0, 0, 0], ["Cu", "4e", 0, 0, 0.4494], ["O", "4e", 0, 0, 0.2193], ["O", "4e", 0, 0, 0.3544], ["O", "8g", 0, 0.5, 0.0521]]}}, "notes_on_the_results": {"notes": ["Relaxed Tl₂Ba₂CaCu₂O₈: space group I4/mmm, 15 atoms in the primitive cell, 15.55 Å³ per atom, 6.96 g/cm³", "Neighbours: Tl has 6 O (1 at 2.04, 1 at 2.09 and 4 at 2.78 Å, the nearest two 180° apart). Ba has 9 O (4 at 2.78, 4 at 2.90 and 1 at 3.13 Å). Ca has 8 O at 2.52 Å [CaO₈ cube]. Cu has 5 O (4 at 1.96 and 1 at 2.87 Å) [CuO₄ square]. O1 has 5 Tl (1 at 2.09 and 4 at 2.78 Å) and 1 Ba at 3.13 Å. O2 has 1 Tl at 2.04 Å, 1 Cu at 2.87 Å and 4 Ba at 2.90 Å. O3 has 2 Cu at 1.96 Å (178° apart), 2 Ca at 2.52 Å and 2 Ba at 2.78 Å. The shortest Cu–Cu distance is 3.08 Å, Ca–Cu 3.17 Å, Ba–Cu 3.42 Å, Ba–Ca 3.55 Å, Tl–Tl 3.61 Å, Ba–Ba 3.92 Å and Ca–Ca 3.92 Å.", "Formation energy: −1.540 eV per atom, from hcp Tl (space group P6_3/mmc), bcc Ba (space group Im-3m), fcc Ca (space group Fm-3m), fcc Cu (space group Fm-3m) and O₂ molecules.", "Magnetism: no moments. No lower state came from starting with parallel or opposed spins.", "Band gap (BEEF-vdW): none, so it is a metal. The density of states at the Fermi level, averaged over about 0.1 eV, is 0.16 per eV per atom."]}, "run_times": {"this_calculation": ["VASP, BEEF-vdW single point, 12 runs: from 39 s (15 atoms, 100 k-points, light settings) to 13 min (30 atoms, 100 k-points, spin-polarised, light settings) on 32 vCPUs, summing to 52 min.", "The learned potential PET-OMat, finite-difference Hessian to precondition DFT's relaxation (15 atoms): 11 s on 4 vCPUs (AMD EPYC).", "VASP, BEEF-vdW relaxation (15 atoms, 81 k-points, 3 steps): 3.1 min on 32 vCPUs (AMD EPYC).", "VASP, BEEF-vdW single point with band energies (15 atoms, 200 k-points, bands at 74 k-points): 3.6 min on 32 vCPUs (AMD EPYC).", "Together these used 31 vCPU-hours."]}}